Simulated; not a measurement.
{"formula": "C18H48GeSi4", "space_group": "R3", "property": "spin–orbit splittings at the band edges", "method": {"name": "r²SCAN with spin–orbit coupling", "program": "dft", "known_error": "In our tests on 11 semiconductors with no atom heavier than tellurium, r²SCAN's split-off energies were typically 5% under the measured ones (in Carrier and Wei, arXiv:cond-mat/0403409), while its gaps are usually too narrow, and its spin splittings have had only one test against measurement (Sakano et al., arXiv:1205.3005)."}, "notes": ["The bands, and so the gap, were made self-consistent with spin–orbit coupling, with no atom moved.", "Coordinates of k are in the reciprocal axes of the conventional cell.", "The remaining notes are on the crystal's structure and ground state.", "In a crystal of molecules, the gap in r²SCAN+rVV10 was typically 35 to 45% narrower than by G₀W₀ in our tests."], "structure": {"cell": {"a": 14.235, "c": 10.662}, "sites": [["Ge", "3a", 0, 0, -0.0032], ["Si", "3a", 0, 0, 0.2219], ["Si", "9b", 0.1756, 0.1143, 0.908], ["C", "9b", 0.0038, 0.7493, 0.9772], ["C", "9b", 0.0775, 0.2247, 0.247], ["C", "9b", 0.121, 0.4028, 0.5939], ["C", "9b", 0.1372, 0.0224, 0.2763], ["C", "9b", 0.165, 0.0548, 0.4142], ["C", "9b", 0.1629, 0.1326, 0.7354], ["H", "9b", 0.0067, 0.1123, 0.4774], ["H", "9b", 0.0284, 0.2563, 0.8832], ["H", "9b", 0.0565, 0.8718, 0.718], ["H", "9b", 0.0324, 0.6932, 0.5933], ["H", "9b", 0.042, 0.4393, 0.94], ["H", "9b", 0.0358, 0.5746, 0.6342], ["H", "9b", 0.0871, 0.8514, 0.2989], ["H", "9b", 0.0983, 0.2332, 0.1476], ["H", "9b", 0.0788, 0.6819, 0.7431], ["H", "9b", 0.0939, 0.324, 0.5493], ["H", "9b", 0.0969, 0.3883, 0.6925], ["H", "9b", 0.1129, 0.0558, 0.6872], ["H", "9b", 0.1691, 0.1316, 0.4366], ["H", "9b", 0.1531, 0.4226, 0.1038], ["H", "9b", 0.1619, 0.7387, 0.3591], ["H", "9b", 0.1975, 0.0899, 0.2189]], "relaxed_in": "r²SCAN+rVV10", "starting_structure": "a measured one from the Crystallography Open Database"}, "values": {"r²SCAN_gap_without_the_coupling_eV": 5.07, "r²SCAN_gap_with_the_coupling_eV": 5.04, "valence_top_at": "near k = (1, 0, 0.12)", "conduction_bottom_at": "Γ", "valence_spin_splitting_meV": 38, "conduction_spin_splitting_meV": 0, "conduction_spin_splitting_coefficient_α_eV_Å": "under 0.05"}, "ground_state": {"method": "r²SCAN+rVV10", "program": "dft", "energy_above_hull_meV_per_atom": 61, "magnetic_order": "none"}, "notes_on_the_results": {"notes": ["Without the coupling, neither edge is a threefold level that lies clear of the other bands, so no split-off energy is given.", "Spins at the valence edge: the band's two branches lie 38 meV apart, with their spins along [0 0 1]. The edge is a valley away from the k-points at which time reversal makes them meet, so it has no linear coefficient. Of such points the band comes nearest to the edge at the zone-boundary point k = (0.5, 0, 0.5), 47 meV lower, near which its branches part by 2αk, with α of 0.07 eV Å roughly along [3 1 −1], under 0.05 roughly along [1 2 3], and next to nothing at right angles to both.", "Spins at the conduction edge: the band's two branches lie within 1 meV of each other. Near Γ they have no splitting that is linear in k, or one with a coefficient under 0.05 eV Å.", "The remaining notes are on the crystal's structure and ground state.", "Its volume ends 8% smaller than in the measured structure from which it began. The calculation leaves out thermal and zero-point expansion."]}, "run_times": {"this_property": ["r²SCAN single point, 2 runs (71 atoms): 14 s (3×3×3 k-mesh) and 25 s (80 k-points) on 16 vCPUs.", "r²SCAN single point with band energies, 3 runs (71 atoms, 3×3×3 k-mesh): from 15 s (bands at 10 k-points) to 33 s (bands at 40 k-points) on 16 vCPUs (Intel Xeon), summing to 63 s.", "r²SCAN+SOC single point with band energies (71 atoms, 3×3×3 k-mesh, with a search for the band edges over many further k-points): 60 s on 16 vCPUs (AMD EPYC).", "Together these used 43 vCPU-minutes."]}}